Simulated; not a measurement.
{"formula": "Rb3InNp2S6", "space_group": "C2/m", "property": "band gap", "method": {"name": "HSE06, without phonons or spin–orbit coupling", "program": "dft", "known_error": "We have no test on such magnets, and in our tests on four magnetic dioxides of actinides HSE06 missed the measured gap by 0.3 eV on average."}, "notes": ["The least direct gap is taken within one spin.", "HSE06's band edges were sought on its k-mesh, at points where the ground state's bands lie at or near their edges, and where its own levels pointed to a narrower gap. So a place that symmetry doesn't fix is usually taken from those bands, and is only rough.", "HSE06 with spin–orbit coupling isn't set up here for magnets.", "Spin–orbit coupling, which is left out, splits a partly filled f shell, and may change this gap markedly.", "Coordinates of k are in the reciprocal axes of the conventional cell.", "The remaining notes are on the crystal's structure and ground state.", "A partly filled 5f shell has several states in r²SCAN, and a calculation can end in one that is up to 0.1 eV per atom above the lowest, with another gap and another ranking of the magnetic orders.", "The ground state's moments on neptunium are the spins alone, without the orbital moments that spin–orbit coupling brings. The real moments on neptunium, and their order, may be quite different, or they may vanish.", "r²SCAN puts the filled 5f levels of neptunium too high and the empty ones too low, so the real gap may be much wider than r²SCAN's.", "The ground state's two gaps alone don't show whether spin–orbit coupling has inverted the bands.", "r²SCAN+rVV10 can choose the wrong magnetic order, or give one to a crystal that really has none."], "caution": "The crystal's structure or ground state is in some doubt; see the notes after the results.", "values": {"band_gap_eV": 1.1, "gap_type": "indirect", "valence_top_at": "Γ", "conduction_bottom_at": "near k = (0.66, 0, −0.54)", "least_direct_gap_eV": 1.27, "least_direct_gap_at": "Γ", "band_gap_with_spin_orbit_eV": null}, "structure": {"cell": {"a": 7.114, "b": 12.322, "c": 7.938, "beta": 107.42}, "sites": [["Rb", "2a", 0, 0, 0], ["Rb", "4g", 0, 0.3319, 0], ["In", "2d", 0, 0.5, 0.5], ["Np", "4h", 0, 0.1665, 0.5], ["S", "4i", 0.2442, 0, 0.6938], ["S", "8j", 0.2755, 0.1601, 0.3071]], "relaxed_in": "r²SCAN+rVV10", "starting_structure": "a calculated one from the Alexandria database"}, "ground_state": {"method": "r²SCAN+rVV10", "program": "dft", "energy_above_hull_meV_per_atom": 50, "band_gap_eV": 0.26, "band_gap_with_spin_orbit_eV": 0.06, "magnetic_order": "ferromagnetic", "kind_of_order_is_decided_in_this_method": false}, "notes_on_the_results": {"notes": ["Both edges belong to the majority spin.", "The remaining notes are on the crystal's structure and ground state.", "The magnetic order is undecided, since the lowest states are too close to rank with confidence.", "A run with spin–orbit coupling can settle in several states, so it was started both afresh and from the saved density of a run without the coupling. The start from the density gives the values with the coupling, since it ended 145 meV per Np atom below the fresh start, which had no gap, or one under 0.05 eV. These starts can't rule out a still lower state. Each run that read the density was on the DFT code, and its time includes a repeat of the run that saved it."]}, "run_times": {"this_property": ["HSE06 single point with band energies, 2 runs (12 atoms, 3×3×3 k-mesh, bands at 8 k-points, spin-polarised): 3.8 to 15 min each on 16 vCPUs (AMD EPYC).", "PBEsol+U single point, 2 runs (12 atoms, 8 k-points, spin-polarised): 20 s to 2.8 min each on 4 vCPUs (Intel Xeon).", "PBEsol+U search for the lowest filling of the orbitals (12 atoms, 8 k-points, spin-polarised, light settings): 5.4 min on 4 vCPUs (Intel Xeon).", "Together these used 5.6 vCPU-hours."]}}